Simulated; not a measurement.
{"material": "amorphous Pr₀.₇Be₀.₃O₁.₃₅ on InGaAs₂", "family": "amorphous insulators on silicon, germanium and other cubic channels", "design": {"channel": "InGaAs2", "host": "Pr", "guest": "Be", "share": 0.3, "nitrogen": 0}, "what": "one periodic stack of amorphous Pr₀.₇Be₀.₃O₁.₃₅ and InGaAs₂(001), with two interfaces", "formula": "Be18Ga24In24Pr42As40O93", "method": "A stack is periodic, with two abrupt interfaces on InGaAs₂(001), and has no native oxide, interlayer, hydrogen or fixed charge. Both of the channel's faces end in Ga and In. The insulator has just enough extra anions to take the electrons of the faces' cut bonds. The channel is an unstrained, ordered cell of eight atoms, and not a random alloy. The insulator was melted and quenched between the faces by the learned potential PET-MAD, with every mass set to 25 u, under restraints that keep the channel whole, its back bonds free of anions, the anions apart and the film unpolarised. Then r²SCAN relaxed it for up to about eight steps at one k-point, with the channel's inner planes held, and lined up the two sides by the potentials at their atoms. The insulator's edges are medians over 6 cells of the glass alone, which PET-MAD quenched and r²SCAN relaxed. They are from PBE0 with 1/ε∞ of exact exchange, in one snapshot of PET-MAD's zero-point and 300 K vibrations. The channel's edges are HSE06's at r²SCAN's lattice, with the valence edge raised as spin–orbit coupling raises r²SCAN's. The code is our DFT code, but for the channel's lattice and spin–orbit shift and the glass's ε∞, which are VASP's.", "check_against_measurements": {"summary": "This method failed its check, against internal photoemission from one group on 12 channels and photoemission from seven groups on silicon. Between channels, a change in the insulator's conduction edge over the channel's valence edge was 0.68 eV off (root mean square), where 0.5 was allowed and predicting no change gives 0.70. A change of insulator was 0.69 eV off for electrons, against 0.64, and 0.87 for holes, against 0.92. Without silica, both were about twice as far off as predicting no change. Against internal photoemission, the conduction edges of insulators other than silica lay 0.5 eV too low on silicon, on average, and 0.5 eV too high on germanium. Barriers for holes were 0.7 eV too high on average, and Al₂O₃'s and HfO₂'s on silicon 0.9 to 2.3 eV too high. Nine of the alloy channels weren't compared, SiGe among them. The channel's gap, which the barrier for electrons subtracts, is unchecked, as are the density, the permittivity and the bonds.", "properties": {}}, "known_limit": "Where our DFT code holds a lanthanide's 4f shell in the core, it uses pslibrary's PAW files with an added f projector. That projector was set by agreement with VASP, so a repeat in VASP isn't wholly independent.", "caveats": ["The potential feels no long-range field, and it sets where the ions near the interface end up, and so the interface's dipole. Melting eight pairs again in r²SCAN moved their mean barriers by up to 0.7 eV, and the standard errors leave that out.", "A stack has a gap if r²SCAN gives it over 0.3 eV at its one k-point. The others are averaged in, and the mean is unsound if they are the majority.", "The learned potential treated Pr as La. DFT has Pr with its 4f shell in the core, so the edges leave out any 4f levels.", "By our own rule, a cell is partly crystallised if its cations' strongest Bragg peak is over half a perfect crystal's. Glassy ones have 0.15 to 0.4 of it, and some lie between.", "The hybrid's gaps of these glasses can miss those of real films by about 2 eV either way. Silica's is 9.9 eV against a measured 8.9 (Afanas'ev and Stesmans, 2000)."], "this_stack": {"electron_barrier_ev": 2.886, "hole_barrier_ev": 2.068, "r2scan_gap_at_one_k_point_ev": 1.483}, "mean_of_all_stacks": {"electron_barrier_ev": 2.903, "hole_barrier_ev": 2.051, "percent_with_a_gap": 90.0}, "partly_crystallised": false, "strongest_bragg_peak_of_the_cations": 0.168, "mean_atom_of_the_channel_faces": {"bonds_to_insulator_anions": 2.125, "bonds_to_insulator_cations": 0.0, "bonds_along_the_face": 0.0, "share_with_under_four_bonds": 0.0}, "largest_force_left_ev_angstrom": 0.668, "quench_ps": 13.8, "structure_from_learned_potential": {"lattice_angstrom": [[11.782, 0.0, 0.0], [0.0, 11.782, 0.0], [0.0, 0.0, 33.901]], "sites_fractional": [["Ga", 0.0155, 0.9925, 0.4195], ["In", 0.2244, 0.2201, 0.4364], ["Ga", 0.9949, 0.4844, 0.438], ["In", 0.2669, 0.7555, 0.4389], ["Ga", 0.4778, 0.9854, 0.4299], ["In", 0.7727, 0.269, 0.4315], ["Ga", 0.5276, 0.5009, 0.4392], ["In", 0.7935, 0.806, 0.4436], ["As", 0.1184, 0.3737, 0.3944], ["As", 0.3869, 0.1358, 0.39], ["As", 0.127, 0.8535, 0.3867], ["As", 0.3969, 0.6212, 0.3971], ["As", 0.6197, 0.3741, 0.3907], ["As", 0.8896, 0.13, 0.3873], ["As", 0.6237, 0.8744, 0.3963], ["As", 0.8854, 0.6342, 0.3977], ["Ga", 0.0039, 0.2549, 0.346], ["In", 0.2542, 0.0017, 0.3478], ["Ga", 0.9959, 0.7448, 0.347], ["In", 0.2561, 0.5037, 0.3501], ["Ga", 0.5019, 0.2537, 0.3465], ["In", 0.7482, 0.0011, 0.3477], ["Ga", 0.5028, 0.7482, 0.3497], ["In", 0.754, 0.508, 0.3493], ["As", 0.1151, 0.125, 0.3041], ["As", 0.385, 0.375, 0.3041], ["As", 0.1151, 0.625, 0.3041], ["As", 0.385, 0.875, 0.3041], ["As", 0.6151, 0.125, 0.3041], ["As", 0.885, 0.375, 0.3041], ["As", 0.6151, 0.625, 0.3041], ["As", 0.885, 0.875, 0.3041], ["Ga", 0.0, 0.0, 0.2606], ["In", 0.25, 0.25, 0.2606], ["Ga", 0.0, 0.5, 0.2606], ["In", 0.25, 0.75, 0.2606], ["Ga", 0.5, 0.0, 0.2606], ["In", 0.75, 0.25, 0.2606], ["Ga", 0.5, 0.5, 0.2606], ["In", 0.75, 0.75, 0.2606], ["As", 0.1151, 0.375, 0.2172], ["As", 0.385, 0.125, 0.2172], ["As", 0.1151, 0.875, 0.2172], ["As", 0.385, 0.625, 0.2172], ["As", 0.6151, 0.375, 0.2172], ["As", 0.885, 0.125, 0.2172], ["As", 0.6151, 0.875, 0.2172], ["As", 0.885, 0.625, 0.2172], ["Ga", 0.0, 0.25, 0.1738], ["In", 0.25, 0.0, 0.1738], ["Ga", 0.0, 0.75, 0.1738], ["In", 0.25, 0.5, 0.1738], ["Ga", 0.5, 0.25, 0.1738], ["In", 0.75, 0.0, 0.1738], ["Ga", 0.5, 0.75, 0.1738], ["In", 0.75, 0.5, 0.1738], ["As", 0.1151, 0.125, 0.1303], ["As", 0.385, 0.375, 0.1303], ["As", 0.1151, 0.625, 0.1303], ["As", 0.385, 0.875, 0.1303], ["As", 0.6151, 0.125, 0.1303], ["As", 0.885, 0.375, 0.1303], ["As", 0.6151, 0.625, 0.1303], ["As", 0.885, 0.875, 0.1303], ["Ga", 0.9952, 0.0063, 0.0866], ["In", 0.2552, 0.2425, 0.0851], ["Ga", 0.9998, 0.4992, 0.0897], ["In", 0.2454, 0.7572, 0.0869], ["Ga", 0.497, 0.0006, 0.086], ["In", 0.7463, 0.2519, 0.0859], ["Ga", 0.498, 0.5032, 0.0877], ["In", 0.7457, 0.753, 0.0863], ["As", 0.1071, 0.3719, 0.0454], ["As", 0.3788, 0.107, 0.038], ["As", 0.1182, 0.8877, 0.0412], ["As", 0.3792, 0.6252, 0.0443], ["As", 0.6146, 0.3886, 0.041], ["As", 0.8627, 0.1097, 0.042], ["As", 0.6079, 0.8721, 0.0395], ["As", 0.8828, 0.6182, 0.0465], ["Ga", 0.9681, 0.2573, 0.0071], ["In", 0.2621, 0.9536, 0.9816], ["Ga", 0.0044, 0.7407, 0.0067], ["In", 0.2123, 0.5291, 0.0068], ["Ga", 0.5078, 0.2431, 0.0055], ["In", 0.6989, 0.0133, 0.9876], ["Ga", 0.4756, 0.7555, 0.9975], ["In", 0.784, 0.4775, 0.9978], ["O", 0.1544, 0.0937, 0.7202], ["O", 0.8267, 0.5572, 0.5668], ["Be", 0.0228, 0.4794, 0.7223], ["O", 0.8389, 0.2077, 0.5472], ["Pr", 0.5718, 0.2199, 0.7232], ["O", 0.2978, 0.8927, 0.7465], ["Pr", 0.4702, 0.8898, 0.7796], ["Pr", 0.6234, 0.8904, 0.6691], ["O", 0.3029, 0.8049, 0.8774], ["O", 0.4243, 0.3577, 0.7501], ["O", 0.5439, 0.6704, 0.9576], ["Pr", 0.2076, 0.6901, 0.9202], ["O", 0.1805, 0.0859, 0.8163], ["O", 0.3173, 0.9675, 0.5661], ["O", 0.4248, 0.2967, 0.9617], ["O", 0.7095, 0.2014, 0.4832], ["O", 0.6247, 0.9079, 0.5295], ["Pr", 0.1238, 0.5122, 0.6437], ["Pr", 0.601, 0.5825, 0.7107], ["O", 0.0387, 0.5351, 0.5846], ["Pr", 0.0306, 0.6728, 0.8114], ["O", 0.1445, 0.3348, 0.7976], ["Pr", 0.4094, 0.8162, 0.5913], ["O", 0.4607, 0.0013, 0.8676], ["O", 0.4393, 0.5202, 0.8103], ["Be", 0.189, 0.7791, 0.6464], ["O", 0.2812, 0.4928, 0.9508], ["O", 0.6317, 0.5652, 0.4739], ["O", 0.7217, 0.8588, 0.6119], ["Be", 0.5114, 0.6187, 0.7884], ["Pr", 0.7855, 0.9898, 0.7556], ["O", 0.6886, 0.946, 0.8153], ["Pr", 0.8732, 0.3354, 0.6013], ["O", 0.7658, 0.4518, 0.6465], ["Pr", 0.0965, 0.9018, 0.58], ["O", 0.0599, 0.86, 0.8357], ["O", 0.093, 0.586, 0.8761], ["O", 0.5877, 0.467, 0.6017], ["O", 0.6541, 0.2656, 0.6202], ["O", 0.9715, 0.7328, 0.5535], ["O", 0.4017, 0.1784, 0.6808], ["Be", 0.4006, 0.6867, 0.663], ["Pr", 0.9469, 0.0877, 0.5017], ["Pr", 0.485, 0.8199, 0.8946], ["Be", 0.8808, 0.8129, 0.5342], ["O", 0.0846, 0.7539, 0.7513], ["O", 0.4922, 0.0386, 0.4813], ["Pr", 0.911, 0.5196, 0.8944], ["Be", 0.4518, 0.6009, 0.8459], ["O", 0.5202, 0.7095, 0.6467], ["Pr", 0.7324, 0.0225, 0.5775], ["O", 0.3818, 0.3107, 0.8238], ["O", 0.6912, 0.245, 0.7784], ["Pr", 0.269, 0.9999, 0.4986], ["Be", 0.7231, 0.174, 0.6472], ["O", 0.9362, 0.953, 0.7102], ["O", 0.8739, 0.3941, 0.4579], ["O", 0.4642, 0.965, 0.6333], ["Pr", 0.2985, 0.9908, 0.685], ["Be", 0.8286, 0.4775, 0.6854], ["O", 0.0214, 0.0621, 0.8897], ["Pr", 0.36, 0.3776, 0.6844], ["Pr", 0.2449, 0.4442, 0.8474], ["O", 0.2846, 0.0814, 0.9367], ["Pr", 0.8681, 0.9592, 0.858], ["O", 0.318, 0.7891, 0.6631], ["O", 0.5482, 0.101, 0.5522], ["O", 0.7716, 0.7796, 0.8829], ["Pr", 0.1643, 0.6141, 0.5342], ["Pr", 0.2894, 0.1982, 0.7762], ["O", 0.1153, 0.6898, 0.6705], ["O", 0.7805, 0.7586, 0.5071], ["O", 0.857, 0.7985, 0.7716], ["O", 0.2124, 0.7469, 0.5957], ["O", 0.7626, 0.5522, 0.9426], ["Be", 0.4298, 0.3969, 0.7936], ["O", 0.5939, 0.9274, 0.9418], ["Pr", 0.0875, 0.9537, 0.7698], ["Pr", 0.6031, 0.1397, 0.8297], ["O", 0.3446, 0.912, 0.4401], ["O", 0.3023, 0.1954, 0.4901], ["Pr", 0.2565, 0.6695, 0.7336], ["Pr", 0.0199, 0.2119, 0.8408], ["Be", 0.7381, 0.2562, 0.5232], ["Be", 0.5521, 0.0075, 0.5198], ["Be", 0.5901, 0.339, 0.5826], ["O", 0.1066, 0.0851, 0.4518], ["O", 0.1268, 0.9109, 0.6483], ["O", 0.9118, 0.9327, 0.4566], ["Be", 0.6574, 0.7848, 0.5291], ["O", 0.8114, 0.0385, 0.9399], ["O", 0.2675, 0.3483, 0.6168], ["O", 0.6787, 0.1, 0.6814], ["O", 0.622, 0.1688, 0.9767], ["O", 0.4745, 0.0972, 0.7721], ["O", 0.1039, 0.6467, 0.9802], ["O", 0.049, 0.3026, 0.6333], ["Be", 0.9436, 0.6136, 0.5712], ["O", 0.1006, 0.0358, 0.5332], ["O", 0.7439, 0.7016, 0.6811], ["O", 0.592, 0.2348, 0.8917], ["O", 0.7893, 0.1331, 0.8598], ["O", 0.2339, 0.7676, 0.499], ["O", 0.1972, 0.1313, 0.6278], ["O", 0.8447, 0.1511, 0.6314], ["O", 0.8875, 0.9398, 0.5455], ["Be", 0.3414, 0.3931, 0.5813], ["Pr", 0.4002, 0.133, 0.6035], ["O", 0.1871, 0.5572, 0.7921], ["Pr", 0.8102, 0.5471, 0.4989], ["O", 0.9077, 0.8125, 0.9722], ["O", 0.4488, 0.4238, 0.4777], ["O", 0.0248, 0.5556, 0.4851], ["Pr", 0.724, 0.7312, 0.8158], ["O", 0.0642, 0.1788, 0.9743], ["O", 0.6568, 0.3481, 0.5399], ["Pr", 0.9942, 0.9982, 0.9569], ["Pr", 0.2163, 0.2705, 0.9466], ["Pr", 0.4744, 0.4869, 0.9409], ["O", 0.9845, 0.4778, 0.7657], ["O", 0.5169, 0.7093, 0.8316], ["O", 0.9325, 0.0545, 0.7976], ["Pr", 0.698, 0.6434, 0.6132], ["O", 0.1586, 0.3025, 0.8856], ["O", 0.3215, 0.5075, 0.5599], ["O", 0.36, 0.574, 0.6801], ["O", 0.1451, 0.882, 0.9374], ["O", 0.368, 0.8212, 0.9652], ["O", 0.7616, 0.4645, 0.7233], ["O", 0.587, 0.6987, 0.5538], ["O", 0.4491, 0.3178, 0.5694], ["O", 0.4582, 0.6862, 0.7529], ["Pr", 0.5112, 0.5193, 0.5359], ["Pr", 0.0252, 0.0929, 0.6675], ["O", 0.8888, 0.3489, 0.8711], ["O", 0.8531, 0.5814, 0.8328], ["O", 0.4041, 0.5736, 0.8864], ["Be", 0.6362, 0.3976, 0.6411], ["Be", 0.1233, 0.4481, 0.7716], ["Pr", 0.2035, 0.9733, 0.8737], ["Pr", 0.4956, 0.2396, 0.4988], ["Pr", 0.4849, 0.106, 0.9258], ["Be", 0.1688, 0.2576, 0.6229], ["O", 0.9547, 0.5147, 0.6856], ["O", 0.6411, 0.5771, 0.7799], ["O", 0.8782, 0.3445, 0.9738], ["O", 0.5568, 0.398, 0.6796], ["Pr", 0.7919, 0.4304, 0.7861], ["O", 0.6131, 0.8928, 0.7362], ["Pr", 0.938, 0.7508, 0.7038], ["Pr", 0.7742, 0.2303, 0.9163], ["Pr", 0.7352, 0.7566, 0.9463], ["O", 0.1544, 0.4588, 0.7199]]}, "structure_after_r2scan": {"lattice_angstrom": [[11.782, 0.0, 0.0], [0.0, 11.782, 0.0], [0.0, 0.0, 33.901]], "sites_fractional": [["Ga", 0.0108, 0.9921, 0.4206], ["In", 0.2208, 0.2133, 0.4381], ["Ga", 0.9938, 0.4837, 0.4383], ["In", 0.2658, 0.7577, 0.4383], ["Ga", 0.4757, 0.986, 0.434], ["In", 0.77, 0.2701, 0.4322], ["Ga", 0.5295, 0.4922, 0.4406], ["In", 0.7868, 0.8039, 0.4439], ["As", 0.1175, 0.3697, 0.3952], ["As", 0.3872, 0.1357, 0.3914], ["As", 0.1248, 0.8559, 0.3868], ["As", 0.3978, 0.6195, 0.3981], ["As", 0.6195, 0.3731, 0.3895], ["As", 0.8876, 0.1309, 0.3879], ["As", 0.6188, 0.8742, 0.3973], ["As", 0.8861, 0.6362, 0.3978], ["Ga", 0.003, 0.2541, 0.3466], ["In", 0.2554, 0.0022, 0.3488], ["Ga", 0.9958, 0.7454, 0.3471], ["In", 0.2555, 0.502, 0.3514], ["Ga", 0.5006, 0.2523, 0.3468], ["In", 0.7465, 0.9998, 0.3488], ["Ga", 0.5011, 0.7474, 0.3503], ["In", 0.7552, 0.5087, 0.3501], ["As", 0.1151, 0.125, 0.3041], ["As", 0.385, 0.375, 0.3041], ["As", 0.1151, 0.625, 0.3041], ["As", 0.385, 0.875, 0.3041], ["As", 0.6151, 0.125, 0.3041], ["As", 0.885, 0.375, 0.3041], ["As", 0.6151, 0.625, 0.3041], ["As", 0.885, 0.875, 0.3041], ["Ga", 0.0, 0.0, 0.2606], ["In", 0.25, 0.25, 0.2606], ["Ga", 0.0, 0.5, 0.2606], ["In", 0.25, 0.75, 0.2606], ["Ga", 0.5, 0.0, 0.2606], ["In", 0.75, 0.25, 0.2606], ["Ga", 0.5, 0.5, 0.2606], ["In", 0.75, 0.75, 0.2606], ["As", 0.1151, 0.375, 0.2172], ["As", 0.385, 0.125, 0.2172], ["As", 0.1151, 0.875, 0.2172], ["As", 0.385, 0.625, 0.2172], ["As", 0.6151, 0.375, 0.2172], ["As", 0.885, 0.125, 0.2172], ["As", 0.6151, 0.875, 0.2172], ["As", 0.885, 0.625, 0.2172], ["Ga", 0.0, 0.25, 0.1738], ["In", 0.25, 0.0, 0.1738], ["Ga", 0.0, 0.75, 0.1738], ["In", 0.25, 0.5, 0.1738], ["Ga", 0.5, 0.25, 0.1738], ["In", 0.75, 0.0, 0.1738], ["Ga", 0.5, 0.75, 0.1738], ["In", 0.75, 0.5, 0.1738], ["As", 0.1151, 0.125, 0.1303], ["As", 0.385, 0.375, 0.1303], ["As", 0.1151, 0.625, 0.1303], ["As", 0.385, 0.875, 0.1303], ["As", 0.6151, 0.125, 0.1303], ["As", 0.885, 0.375, 0.1303], ["As", 0.6151, 0.625, 0.1303], ["As", 0.885, 0.875, 0.1303], ["Ga", 0.9971, 0.0047, 0.0853], ["In", 0.2557, 0.2413, 0.0842], ["Ga", 0.9989, 0.4998, 0.0891], ["In", 0.248, 0.7554, 0.0857], ["Ga", 0.4974, 0.0002, 0.0849], ["In", 0.747, 0.2514, 0.0852], ["Ga", 0.4991, 0.5025, 0.0861], ["In", 0.7467, 0.7515, 0.0855], ["As", 0.1055, 0.3716, 0.0454], ["As", 0.3797, 0.1073, 0.0369], ["As", 0.1226, 0.8882, 0.0401], ["As", 0.3813, 0.624, 0.0418], ["As", 0.6203, 0.3901, 0.0393], ["As", 0.8646, 0.1099, 0.0413], ["As", 0.6112, 0.8738, 0.0392], ["As", 0.8855, 0.6189, 0.0452], ["Ga", 0.9706, 0.2561, 0.005], ["In", 0.2664, 0.9491, 0.9782], ["Ga", 0.0058, 0.7448, 0.0049], ["In", 0.2055, 0.5307, 0.0062], ["Ga", 0.5116, 0.243, 0.004], ["In", 0.7041, 0.0138, 0.9863], ["Ga", 0.4839, 0.7573, 0.9953], ["In", 0.7919, 0.4781, 0.9942], ["O", 0.1637, 0.0875, 0.7199], ["O", 0.829, 0.532, 0.5677], ["Be", 0.0263, 0.4743, 0.7219], ["O", 0.8392, 0.2, 0.5464], ["Pr", 0.5772, 0.2216, 0.7242], ["O", 0.3113, 0.8823, 0.7437], ["Pr", 0.4795, 0.8832, 0.7794], ["Pr", 0.6308, 0.8749, 0.6698], ["O", 0.3079, 0.8038, 0.875], ["O", 0.4264, 0.3534, 0.7519], ["O", 0.5568, 0.668, 0.9578], ["Pr", 0.2146, 0.6875, 0.9186], ["O", 0.1855, 0.0779, 0.8146], ["O", 0.3758, 0.9852, 0.5585], ["O", 0.4274, 0.2953, 0.96], ["O", 0.7014, 0.2045, 0.4827], ["O", 0.5899, 0.8933, 0.5415], ["Pr", 0.1308, 0.5123, 0.6452], ["Pr", 0.6114, 0.5814, 0.7132], ["O", 0.0473, 0.5344, 0.5844], ["Pr", 0.0362, 0.6713, 0.81], ["O", 0.1507, 0.3302, 0.7958], ["Pr", 0.4248, 0.8205, 0.5898], ["O", 0.4725, 0.9967, 0.8649], ["O", 0.4441, 0.5123, 0.8133], ["Be", 0.1928, 0.7839, 0.6423], ["O", 0.2709, 0.4866, 0.9505], ["O", 0.6306, 0.5586, 0.4753], ["O", 0.7329, 0.8457, 0.6129], ["Be", 0.5154, 0.6094, 0.7901], ["Pr", 0.7911, 0.9838, 0.7522], ["O", 0.6931, 0.9437, 0.8127], ["Pr", 0.8747, 0.3248, 0.6023], ["O", 0.769, 0.4415, 0.6476], ["Pr", 0.0607, 0.8763, 0.5819], ["O", 0.063, 0.8572, 0.8347], ["O", 0.1023, 0.5863, 0.8739], ["O", 0.5892, 0.457, 0.6041], ["O", 0.6503, 0.2542, 0.6245], ["O", 0.9498, 0.7187, 0.5527], ["O", 0.4102, 0.1769, 0.6822], ["Be", 0.399, 0.6814, 0.6602], ["Pr", 0.9481, 0.0748, 0.5051], ["Pr", 0.4912, 0.8188, 0.8923], ["Be", 0.861, 0.8027, 0.5343], ["O", 0.0932, 0.7513, 0.7498], ["O", 0.4872, 0.0304, 0.4865], ["Pr", 0.9251, 0.512, 0.8921], ["Be", 0.4529, 0.5973, 0.8477], ["O", 0.5261, 0.7003, 0.6497], ["Pr", 0.7287, 0.0171, 0.5797], ["O", 0.3864, 0.3013, 0.825], ["O", 0.6932, 0.2518, 0.7795], ["Pr", 0.2666, 0.992, 0.5016], ["Be", 0.7271, 0.1618, 0.6506], ["O", 0.9436, 0.9454, 0.7079], ["O", 0.8703, 0.3977, 0.4571], ["O", 0.479, 0.9625, 0.6357], ["Pr", 0.3078, 0.9881, 0.6841], ["Be", 0.8335, 0.4743, 0.6859], ["O", 0.0247, 0.059, 0.888], ["Pr", 0.3624, 0.3762, 0.6874], ["Pr", 0.2469, 0.4395, 0.8452], ["O", 0.2898, 0.0784, 0.9336], ["Pr", 0.8761, 0.9536, 0.8536], ["O", 0.3227, 0.7894, 0.6566], ["O", 0.5648, 0.1078, 0.5552], ["O", 0.762, 0.7901, 0.8797], ["Pr", 0.1703, 0.6119, 0.5348], ["Pr", 0.2978, 0.1902, 0.7765], ["O", 0.1103, 0.698, 0.6641], ["O", 0.7602, 0.7576, 0.5074], ["O", 0.8696, 0.7947, 0.772], ["O", 0.2117, 0.7549, 0.5888], ["O", 0.7861, 0.5609, 0.9403], ["Be", 0.4355, 0.3886, 0.796], ["O", 0.5937, 0.9256, 0.943], ["Pr", 0.0918, 0.9492, 0.7681], ["Pr", 0.615, 0.1318, 0.8284], ["O", 0.3398, 0.9153, 0.4405], ["O", 0.2978, 0.1879, 0.491], ["Pr", 0.2648, 0.6662, 0.7343], ["Pr", 0.021, 0.2068, 0.8385], ["Be", 0.7345, 0.2492, 0.524], ["Be", 0.5222, 0.9988, 0.5306], ["Be", 0.5924, 0.3313, 0.585], ["O", 0.0998, 0.0823, 0.4544], ["O", 0.1317, 0.9159, 0.6449], ["O", 0.9055, 0.9303, 0.4566], ["Be", 0.6399, 0.7772, 0.5326], ["O", 0.814, 0.0395, 0.9382], ["O", 0.2699, 0.355, 0.6198], ["O", 0.6892, 0.0897, 0.6867], ["O", 0.6238, 0.1678, 0.9752], ["O", 0.4844, 0.0887, 0.7696], ["O", 0.1016, 0.6477, 0.9779], ["O", 0.0524, 0.2907, 0.6322], ["Be", 0.9421, 0.5966, 0.571], ["O", 0.0991, 0.0122, 0.5386], ["O", 0.7532, 0.6897, 0.6803], ["O", 0.6003, 0.2255, 0.8894], ["O", 0.8032, 0.1311, 0.856], ["O", 0.233, 0.7678, 0.4979], ["O", 0.2182, 0.1337, 0.6303], ["O", 0.8439, 0.1379, 0.6311], ["O", 0.8746, 0.9294, 0.5447], ["Be", 0.342, 0.3928, 0.5831], ["Pr", 0.4185, 0.1375, 0.6078], ["O", 0.1935, 0.5542, 0.79], ["Pr", 0.8117, 0.5462, 0.5001], ["O", 0.9075, 0.8216, 0.9724], ["O", 0.4522, 0.4112, 0.4778], ["O", 0.0255, 0.5518, 0.4857], ["Pr", 0.728, 0.7309, 0.814], ["O", 0.0715, 0.1776, 0.974], ["O", 0.6553, 0.3407, 0.5422], ["Pr", 0.9989, 0.0008, 0.9537], ["Pr", 0.2209, 0.2676, 0.9441], ["Pr", 0.4635, 0.4909, 0.9443], ["O", 0.9905, 0.4738, 0.7654], ["O", 0.5203, 0.705, 0.832], ["O", 0.937, 0.0502, 0.7938], ["Pr", 0.7004, 0.6295, 0.6144], ["O", 0.1528, 0.3051, 0.8845], ["O", 0.3235, 0.5039, 0.5592], ["O", 0.3409, 0.5726, 0.6751], ["O", 0.1473, 0.8776, 0.936], ["O", 0.3713, 0.813, 0.9625], ["O", 0.7691, 0.4613, 0.7242], ["O", 0.5817, 0.683, 0.5573], ["O", 0.448, 0.3144, 0.5707], ["O", 0.4598, 0.6719, 0.754], ["Pr", 0.5151, 0.5052, 0.5374], ["Pr", 0.0392, 0.0879, 0.6663], ["O", 0.888, 0.3472, 0.8641], ["O", 0.8608, 0.5869, 0.8333], ["O", 0.3997, 0.5745, 0.8878], ["Be", 0.6378, 0.3911, 0.6439], ["Be", 0.1284, 0.4438, 0.7705], ["Pr", 0.2056, 0.9692, 0.8722], ["Pr", 0.4946, 0.2283, 0.5024], ["Pr", 0.4912, 0.1025, 0.924], ["Be", 0.1781, 0.2563, 0.6244], ["O", 0.9604, 0.5113, 0.6849], ["O", 0.6454, 0.5705, 0.7823], ["O", 0.8814, 0.3411, 0.9703], ["O", 0.5587, 0.4007, 0.6822], ["Pr", 0.797, 0.4292, 0.7886], ["O", 0.6275, 0.8603, 0.7375], ["Pr", 0.9451, 0.7451, 0.7037], ["Pr", 0.7808, 0.2254, 0.9127], ["Pr", 0.7418, 0.7584, 0.9436], ["O", 0.1583, 0.4527, 0.7185]]}, "definitions": "The barrier for holes is the channel's valence edge less the insulator's, and that for electrons is the insulator's conduction edge less the channel's. By our own rule, the glass's valence edge passes over one filled level for every 20 anions, which in oxides usually puts it 0.2 to 0.7 eV under the highest, and with nitrogen can put it further. Its conduction edge passes over up to as many empty levels that are spread over fewer than ten atoms.", "run_times": ["r²SCAN and HSE06 on the channel's crystal in our DFT code (8 atoms): 279 s on 16 vCPUs (AMD EPYC).", "melt, quench and vibrations of the glass with PET-MAD, 6 runs (101 atoms): 842 to 1,648 s each on 4 vCPUs (AMD EPYC, Intel Xeon).", "r²SCAN relaxation of the glass in our DFT code, 6 runs (101 atoms): 229 to 1,074 s each on 16 vCPUs (AMD EPYC, Intel Xeon).", "levels of the glass in our DFT code, once with HSE06 and twice with dielectric-dependent PBE0, 6 runs (101 atoms): 242 to 368 s each on 16 vCPUs (Intel Xeon).", "melt and quench of the insulator on the channel with PET-MAD, 10 runs (241 atoms): 451 to 1,499 s each on 16 vCPUs (AMD EPYC, Intel Xeon).", "r²SCAN relaxation of the stack in our DFT code, 10 runs (241 atoms): 397 to 1,358 s each on 16 vCPUs (AMD EPYC, Intel Xeon)."]}